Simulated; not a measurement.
{"formula": "CrCoPt2", "space_group": "P4/mmm", "property": "surface energy and work function", "of": {"face": "(0 0 1)", "terminations": ["2 Pt, with CrCo at 1.85 Å beneath it as cut", "CrCo, with 2 Pt at 1.85 Å beneath it as cut"]}, "method": {"name": "r²SCAN on a slab", "program": "dft", "known_error": "In our r²SCAN tests on four faces of Fe and Ni, work functions were 0.25 to 1.0 eV too low, and Fe's mean surface energy matched measurement; other magnets' are untested."}, "notes": ["The slab was started in the crystal's magnetic order, and no other was tried at the face.", "The surface stress is rough: in our test on one face of a metal, it went from 0.8 to 1.9 N/m with the mesh and the thickness.", "The moments are sizes, for each element's outermost atoms, however deep those lie. Each is within a sphere whose radius is about 0.4 of its atom's shortest bond, so a change in that bond at the face changes the value by that alone.", "The cut breaks 26.6 Co–Pt (2.68 Å) and 26.6 Cr–Pt (2.68 Å) bonds per nm², for the two new faces together.", "The slab's two sides differ, so its energy and stress are their means, and any pair of numbers is in the order of the terminations.", "The slab is bare and stoichiometric. A learned potential (PET-OMat) chose its cut and starting positions, from which r²SCAN relaxed it, with its middle held. A reconstruction may have been missed, and no other thickness was tried.", "The values leave out spin–orbit coupling.", "The remaining notes are on the crystal's structure and ground state.", "r²SCAN puts the magnetic metals Cr, Fe and Co too low in energy beside many of their compounds, so one that has been made can seem unstable, most of all where that element is among its competing phases.", "r²SCAN can give a metal moments that are too large, or that the real one lacks, and can choose the wrong order."], "values": {"mean_surface_energy_J_per_m2": 2.21, "work_function_eV": [5.07, 4.15], "mean_tensile_surface_stress_averaged_over_directions_N_per_m": 1.1, "outer_atoms_move_out_from_slab_middle_A": [{"Pt": -0.1}, {"Cr": 0.03, "Co": -0.11}], "moment_within_spheres_of_topmost_atoms_μB": [{"Cr": 2.93, "Co": 2.15}, {"Cr": 3.69, "Co": 2.01}], "their_moment_within_spheres_in_the_crystal_μB": [{"Cr": 3.17, "Co": 2.02}, {"Cr": 3.17, "Co": 2.02}]}, "structure": {"cell": {"a": 3.879, "c": 3.706}, "sites": [["Cr", "1a", 0, 0, 0], ["Co", "1c", 0.5, 0.5, 0], ["Pt", "2e", 0, 0.5, 0.5]], "relaxed_in": "r²SCAN", "starting_structure": "a calculated one from the Materials Project", "slab": {"atoms": 12, "thickness_A": 11.1, "surface_cell": {"a": 3.88, "b": 3.88, "gamma": 90.0}}}, "ground_state": {"method": "r²SCAN", "program": "dft", "energy_above_hull_meV_per_atom": 46, "magnetic_order": "ferrimagnetic"}, "run_times": {"this_property": ["The learned potential PET-OMat, first guess at the structure, which DFT may not use (4 atoms): 9 s on 4 vCPUs (Intel Xeon).", "The learned potential PET-OMat, screening and relaxations of candidate slabs, 3 runs (at most 96 atoms): from 20 s (1 face) to 1.7 min (13 faces) on 16 vCPUs, summing to 2.4 min.", "r²SCAN relaxation in a fixed cell (20 atoms, 49 k-points, spin-polarised, cell with vacuum, 5 steps): 4.5 min on 4 vCPUs (Intel Xeon Platinum 8488C).", "r²SCAN relaxation in a fixed cell, 2 runs (12 atoms, 100 k-points, spin-polarised, cell with vacuum): 32 s (4 steps) and 40 s (5 steps) on 16 vCPUs (Intel Xeon).", "r²SCAN single point (20 atoms, 121 k-points, spin-polarised, cell with vacuum): 5 s on one H100 GPU.", "r²SCAN single point, 3 runs (4 atoms, spin-polarised): from 66 s (3,528 k-points) to 96 s (3,570 k-points) on 4 vCPUs (Intel Xeon), summing to 4.1 min.", "r²SCAN single point, 2 runs (12 atoms, spin-polarised, cell with vacuum): 27 s (196 k-points) and 35 s (210 k-points) on 16 vCPUs.", "Together these used 1.8 vCPU-hours and 5 s of an H100.", "These runs were for 3 cuts of its faces together."]}}